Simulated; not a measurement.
{"formula": "AgZn3InS5", "space_group": "P1", "property": "Bader charges", "method": {"name": "r²SCAN, with Bader's analysis of the density", "program": "our DFT code", "known_error": "In our tests on over 100 crystals, our DFT code's and VASP's mean charges of an element differed by 0.01 e in the median, and by about 0.3 e at most, in perchlorates, where our DFT code's match a calculation with all the electrons."}, "notes": ["A Bader charge is not an oxidation state: in a salt it's usually smaller, and in an alloy it also counts how the atoms share the space.", "Our own script averages the atoms' charges, and gives any maximum of the density on a bond between two like atoms of a non-metal or metalloid to those atoms.", "The remaining notes are on the crystal's structure and ground state.", "r²SCAN puts Cu's and Ag's filled d levels too high, so such a compound's gap is typically 0.6 to 1.1 eV too narrow, and can close."], "values": {"mean_charges_e": {"Ag": 0.42, "Zn": 0.97, "In": 1.36, "S": -0.94}, "mean_basin_volumes_Å3": {"Ag": 21.9, "Zn": 13.3, "In": 18.5, "S": 26.8}}, "structure": {"cell": {"a": 6.433, "b": 6.788, "c": 10.397, "alpha": 70.85, "beta": 89.94, "gamma": 89.91}, "sites": [["Ag", "1a", 0, 0, 0], ["Ag", "1a", 0.4979, 0.5232, 0.604], ["Zn", "1a", 0.0014, 0.1951, 0.5918], ["Zn", "1a", 0.4952, 0.9399, 0.7925], ["Zn", "1a", 0.4967, 0.3375, 0.0076], ["Zn", "1a", 0.4956, 0.1285, 0.4065], ["Zn", "1a", 0.989, 0.3926, 0.2109], ["Zn", "1a", 0.9944, 0.8018, 0.4052], ["In", "1a", 0.4965, 0.7381, 0.1984], ["In", "1a", 0.9965, 0.6038, 0.8027], ["S", "1a", 0.3585, 0.816, 0.3966], ["S", "1a", 0.3603, 0.1774, 0.5981], ["S", "1a", 0.3605, 0.3876, 0.2069], ["S", "1a", 0.3804, 0.6025, 0.8178], ["S", "1a", 0.3933, 0.0186, 0.9888], ["S", "1a", 0.8581, 0.9506, 0.7847], ["S", "1a", 0.8593, 0.3463, 0.014], ["S", "1a", 0.8622, 0.1274, 0.4001], ["S", "1a", 0.8807, 0.7175, 0.2163], ["S", "1a", 0.8926, 0.5246, 0.5958]], "relaxed_in": "r²SCAN", "starting_structure": "a calculated one from the Materials Project"}, "ground_state": {"method": "r²SCAN", "program": "our DFT code", "energy_above_hull_meV_per_atom": 14, "magnetic_order": "none"}, "run_times": {"this_property": ["Our DFT code, r²SCAN single point with Bader charges (20 atoms, 90 k-points): 25 s on 16 vCPUs (AMD EPYC)."]}}